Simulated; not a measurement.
{"material": "amorphous Ga₀.₉Zr₀.₁O₁.₅₅ on GaSb", "family": "amorphous insulators on silicon, germanium and other cubic channels", "design": {"channel": "GaSb", "host": "Ga", "guest": "Zr", "share": 0.1, "nitrogen": 0}, "what": "one periodic stack of amorphous Ga₀.₉Zr₀.₁O₁.₅₅ and GaSb(001), with two interfaces", "formula": "Ga112Zr7O122Sb40", "method": "A stack is periodic, with two abrupt interfaces on GaSb(001), and has no native oxide, interlayer, hydrogen or fixed charge. Both of the channel's faces end in Ga. The insulator has just enough extra anions to take the electrons of the faces' cut bonds. The insulator was melted and quenched between the faces by the learned potential PET-MAD, with every mass set to 25 u, under restraints that keep the channel whole, its back bonds free of anions, the anions apart and the film unpolarised. Then r²SCAN relaxed it for up to about eight steps at one k-point, with the channel's inner planes held, and lined up the two sides by the potentials at their atoms. The insulator's edges are medians over 6 cells of the glass alone, which PET-MAD quenched and r²SCAN relaxed. They are from PBE0 with 1/ε∞ of exact exchange, in one snapshot of PET-MAD's zero-point and 300 K vibrations. The channel's edges are HSE06's at r²SCAN's lattice, with the valence edge raised as spin–orbit coupling raises r²SCAN's. The code is our DFT code, but for the channel's lattice and spin–orbit shift and the glass's ε∞, which are VASP's.", "check_against_measurements": {"summary": "This method failed its check, against internal photoemission from one group on 12 channels and photoemission from seven groups on silicon. Between channels, a change in the insulator's conduction edge over the channel's valence edge was 0.68 eV off (root mean square), where 0.5 was allowed and predicting no change gives 0.70. A change of insulator was 0.69 eV off for electrons, against 0.64, and 0.87 for holes, against 0.92. Without silica, both were about twice as far off as predicting no change. Against internal photoemission, the conduction edges of insulators other than silica lay 0.5 eV too low on silicon, on average, and 0.5 eV too high on germanium. Barriers for holes were 0.7 eV too high on average, and Al₂O₃'s and HfO₂'s on silicon 0.9 to 2.3 eV too high. Nine of the alloy channels weren't compared, SiGe among them. The channel's gap, which the barrier for electrons subtracts, is unchecked, as are the density, the permittivity and the bonds.", "properties": {}}, "caveats": ["The potential feels no long-range field, and it sets where the ions near the interface end up, and so the interface's dipole. Melting eight pairs again in r²SCAN moved their mean barriers by up to 0.7 eV, and the standard errors leave that out.", "A stack has a gap if r²SCAN gives it over 0.3 eV at its one k-point. The others are averaged in, and the mean is unsound if they are the majority.", "By our own rule, a cell is partly crystallised if its cations' strongest Bragg peak is over half a perfect crystal's. Glassy ones have 0.15 to 0.4 of it, and some lie between.", "The hybrid's gaps of these glasses can miss those of real films by about 2 eV either way. Silica's is 9.9 eV against a measured 8.9 (Afanas'ev and Stesmans, 2000)."], "this_stack": {"electron_barrier_ev": 0.255, "hole_barrier_ev": 4.152, "r2scan_gap_at_one_k_point_ev": 0.596}, "mean_of_all_stacks": {"electron_barrier_ev": 0.39, "hole_barrier_ev": 4.018, "percent_with_a_gap": 100.0}, "partly_crystallised": false, "strongest_bragg_peak_of_the_cations": 0.206, "mean_atom_of_the_channel_faces": {"bonds_to_insulator_anions": 2.062, "bonds_to_insulator_cations": 0.125, "bonds_along_the_face": 0.0, "share_with_under_four_bonds": 0.0}, "largest_force_left_ev_angstrom": 0.076, "quench_ps": 14.7, "structure_from_learned_potential": {"lattice_angstrom": [[12.272, 0.0, 0.0], [0.0, 12.272, 0.0], [0.0, 0.0, 33.595]], "sites_fractional": [["Ga", 0.9794, 0.951, 0.4645], ["Ga", 0.2529, 0.265, 0.4622], ["Ga", 0.9764, 0.5096, 0.4621], ["Ga", 0.2543, 0.7165, 0.4656], ["Ga", 0.5138, 0.0225, 0.4537], ["Ga", 0.7371, 0.2243, 0.459], ["Ga", 0.4724, 0.4541, 0.4634], ["Ga", 0.768, 0.7644, 0.4562], ["Sb", 0.1235, 0.3878, 0.4163], ["Sb", 0.365, 0.1281, 0.4124], ["Sb", 0.1307, 0.8577, 0.4174], ["Sb", 0.3834, 0.6126, 0.4151], ["Sb", 0.6232, 0.3649, 0.4139], ["Sb", 0.8842, 0.1127, 0.4168], ["Sb", 0.6244, 0.8741, 0.4128], ["Sb", 0.8677, 0.6233, 0.4085], ["Ga", 0.0045, 0.2516, 0.3702], ["Ga", 0.2446, 0.9937, 0.3682], ["Ga", 0.0014, 0.7491, 0.3667], ["Ga", 0.25, 0.5001, 0.3675], ["Ga", 0.4979, 0.2465, 0.3663], ["Ga", 0.7526, 0.0013, 0.3675], ["Ga", 0.4998, 0.7452, 0.3676], ["Ga", 0.7432, 0.4931, 0.366], ["Sb", 0.125, 0.125, 0.3196], ["Sb", 0.375, 0.375, 0.3196], ["Sb", 0.125, 0.625, 0.3196], ["Sb", 0.375, 0.875, 0.3196], ["Sb", 0.625, 0.125, 0.3196], ["Sb", 0.875, 0.375, 0.3196], ["Sb", 0.625, 0.625, 0.3196], ["Sb", 0.875, 0.875, 0.3196], ["Ga", 0.0, 0.0, 0.274], ["Ga", 0.25, 0.25, 0.274], ["Ga", 0.0, 0.5, 0.274], ["Ga", 0.25, 0.75, 0.274], ["Ga", 0.5, 0.0, 0.274], ["Ga", 0.75, 0.25, 0.274], ["Ga", 0.5, 0.5, 0.274], ["Ga", 0.75, 0.75, 0.274], ["Sb", 0.125, 0.375, 0.2283], ["Sb", 0.375, 0.125, 0.2283], ["Sb", 0.125, 0.875, 0.2283], ["Sb", 0.375, 0.625, 0.2283], ["Sb", 0.625, 0.375, 0.2283], ["Sb", 0.875, 0.125, 0.2283], ["Sb", 0.625, 0.875, 0.2283], ["Sb", 0.875, 0.625, 0.2283], ["Ga", 0.0, 0.25, 0.1826], ["Ga", 0.25, 0.0, 0.1826], ["Ga", 0.0, 0.75, 0.1826], ["Ga", 0.25, 0.5, 0.1826], ["Ga", 0.5, 0.25, 0.1826], ["Ga", 0.75, 0.0, 0.1826], ["Ga", 0.5, 0.75, 0.1826], ["Ga", 0.75, 0.5, 0.1826], ["Sb", 0.125, 0.125, 0.137], ["Sb", 0.375, 0.375, 0.137], ["Sb", 0.125, 0.625, 0.137], ["Sb", 0.375, 0.875, 0.137], ["Sb", 0.625, 0.125, 0.137], ["Sb", 0.875, 0.375, 0.137], ["Sb", 0.625, 0.625, 0.137], ["Sb", 0.875, 0.875, 0.137], ["Ga", 0.9985, 0.0023, 0.0934], ["Ga", 0.2463, 0.2553, 0.0913], ["Ga", 0.9984, 0.5029, 0.0896], ["Ga", 0.2533, 0.7496, 0.089], ["Ga", 0.4966, 0.002, 0.0898], ["Ga", 0.7484, 0.2504, 0.0912], ["Ga", 0.4999, 0.5003, 0.087], ["Ga", 0.7454, 0.7514, 0.0921], ["Sb", 0.132, 0.3866, 0.0441], ["Sb", 0.3625, 0.1276, 0.044], ["Sb", 0.1222, 0.8846, 0.0471], ["Sb", 0.3762, 0.6303, 0.0405], ["Sb", 0.6295, 0.3677, 0.0411], ["Sb", 0.8724, 0.1222, 0.0492], ["Sb", 0.6164, 0.8672, 0.0462], ["Sb", 0.8637, 0.6264, 0.0443], ["Ga", 0.0086, 0.2428, 0.0082], ["Ga", 0.1943, 0.0463, 0.0004], ["Ga", 0.9697, 0.7831, 0.0067], ["Ga", 0.2628, 0.4969, 0.9879], ["Ga", 0.4677, 0.2688, 0.9987], ["Ga", 0.7595, 0.9782, 0.0057], ["Ga", 0.5164, 0.7438, 0.9883], ["Ga", 0.7338, 0.5138, 0.9927], ["Zr", 0.5913, 0.5918, 0.7779], ["O", 0.7272, 0.8975, 0.6176], ["O", 0.3093, 0.3666, 0.8204], ["O", 0.8862, 0.5165, 0.8052], ["O", 0.7066, 0.4623, 0.7689], ["Ga", 0.83, 0.6069, 0.908], ["Ga", 0.3422, 0.7026, 0.918], ["O", 0.4439, 0.245, 0.6836], ["O", 0.1387, 0.2371, 0.6601], ["Ga", 0.8673, 0.3517, 0.5308], ["O", 0.6782, 0.163, 0.8975], ["Zr", 0.3871, 0.0341, 0.5802], ["O", 0.7648, 0.2433, 0.5142], ["O", 0.1356, 0.1779, 0.5866], ["Ga", 0.8635, 0.1893, 0.6025], ["Ga", 0.0103, 0.5401, 0.8364], ["O", 0.3784, 0.8016, 0.9601], ["O", 0.0917, 0.082, 0.7404], ["Ga", 0.2153, 0.1376, 0.767], ["O", 0.9209, 0.3038, 0.7963], ["Ga", 0.1042, 0.7806, 0.6421], ["O", 0.9617, 0.8356, 0.637], ["Ga", 0.7924, 0.1907, 0.6934], ["O", 0.1394, 0.4726, 0.5646], ["Ga", 0.6693, 0.0404, 0.6196], ["O", 0.5213, 0.7313, 0.7985], ["O", 0.2524, 0.2795, 0.7525], ["O", 0.327, 0.0644, 0.6367], ["Ga", 0.9913, 0.4264, 0.9353], ["Ga", 0.0524, 0.7129, 0.7647], ["O", 0.1769, 0.1934, 0.4995], ["O", 0.2975, 0.8126, 0.506], ["Zr", 0.2298, 0.4572, 0.7767], ["Ga", 0.4964, 0.502, 0.5966], ["O", 0.5951, 0.5711, 0.9779], ["Ga", 0.6394, 0.9933, 0.7085], ["O", 0.2792, 0.0242, 0.7957], ["Ga", 0.7934, 0.3841, 0.8087], ["O", 0.8629, 0.6374, 0.5782], ["Ga", 0.4283, 0.0958, 0.685], ["O", 0.4931, 0.2057, 0.9468], ["Ga", 0.6198, 0.3917, 0.6569], ["O", 0.3751, 0.6112, 0.5971], ["O", 0.7633, 0.0083, 0.5311], ["Ga", 0.8978, 0.9758, 0.5489], ["Ga", 0.6633, 0.3164, 0.5646], ["Ga", 0.055, 0.938, 0.7237], ["O", 0.8763, 0.824, 0.8209], ["Ga", 0.6319, 0.4705, 0.8716], ["O", 0.3092, 0.4577, 0.7137], ["Zr", 0.0948, 0.3399, 0.6061], ["O", 0.7115, 0.9081, 0.7747], ["O", 0.9797, 0.5678, 0.8915], ["O", 0.5763, 0.0569, 0.6628], ["Ga", 0.6075, 0.624, 0.5205], ["O", 0.3146, 0.659, 0.6758], ["O", 0.8489, 0.272, 0.6494], ["O", 0.7228, 0.0862, 0.8311], ["O", 0.1029, 0.1521, 0.981], ["O", 0.543, 0.4859, 0.8263], ["Ga", 0.1546, 0.0024, 0.902], ["O", 0.5785, 0.3651, 0.6059], ["O", 0.0864, 0.8991, 0.8596], ["Ga", 0.7947, 0.8301, 0.8648], ["Ga", 0.2321, 0.8311, 0.5594], ["O", 0.7234, 0.6786, 0.7588], ["O", 0.9305, 0.3862, 0.4857], ["O", 0.2944, 0.9549, 0.885], ["O", 0.5092, 0.579, 0.7316], ["O", 0.308, 0.0713, 0.7215], ["O", 0.5324, 0.739, 0.5023], ["O", 0.8458, 0.5053, 0.9495], ["Ga", 0.3695, 0.9362, 0.9337], ["O", 0.5048, 0.4942, 0.655], ["Ga", 0.7467, 0.5614, 0.5988], ["O", 0.877, 0.4566, 0.7199], ["Ga", 0.5928, 0.8644, 0.8065], ["Ga", 0.3385, 0.9369, 0.8346], ["O", 0.5531, 0.0381, 0.5814], ["O", 0.2216, 0.4362, 0.6343], ["O", 0.244, 0.9954, 0.9527], ["O", 0.3876, 0.4168, 0.5705], ["O", 0.8879, 0.8342, 0.4799], ["O", 0.0154, 0.0147, 0.5162], ["O", 0.2239, 0.9862, 0.5596], ["O", 0.7457, 0.6772, 0.5028], ["O", 0.6912, 0.0723, 0.974], ["Ga", 0.7787, 0.0457, 0.7825], ["O", 0.7469, 0.4767, 0.6463], ["O", 0.02, 0.0055, 0.9288], ["O", 0.7301, 0.3594, 0.8582], ["O", 0.676, 0.3058, 0.6986], ["O", 0.9182, 0.6978, 0.7417], ["O", 0.3323, 0.5776, 0.7901], ["Ga", 0.5945, 0.093, 0.9358], ["Ga", 0.2733, 0.5036, 0.5878], ["O", 0.8972, 0.8303, 0.5593], ["O", 0.4677, 0.945, 0.8071], ["O", 0.6086, 0.5914, 0.5768], ["Ga", 0.9256, 0.8849, 0.9325], ["O", 0.9569, 0.2871, 0.9572], ["O", 0.3446, 0.8152, 0.7472], ["Zr", 0.635, 0.0954, 0.5301], ["O", 0.6472, 0.8431, 0.858], ["O", 0.203, 0.5945, 0.4897], ["O", 0.7106, 0.5922, 0.8777], ["O", 0.3948, 0.3967, 0.982], ["O", 0.6936, 0.2639, 0.7914], ["O", 0.2836, 0.7966, 0.8249], ["Ga", 0.4829, 0.4975, 0.9542], ["O", 0.5578, 0.2542, 0.5342], ["O", 0.7171, 0.1743, 0.588], ["Zr", 0.187, 0.3041, 0.862], ["O", 0.7324, 0.099, 0.7339], ["Ga", 0.8811, 0.7077, 0.5268], ["O", 0.5029, 0.0121, 0.7291], ["O", 0.1297, 0.7233, 0.5634], ["O", 0.2374, 0.818, 0.62], ["O", 0.4827, 0.343, 0.7606], ["Ga", 0.376, 0.7487, 0.6228], ["Ga", 0.3704, 0.7193, 0.7902], ["O", 0.9263, 0.1702, 0.8752], ["Ga", 0.4551, 0.3655, 0.8149], ["O", 0.1637, 0.638, 0.7391], ["Ga", 0.2479, 0.748, 0.713], ["Ga", 0.0241, 0.1759, 0.9238], ["Ga", 0.1399, 0.097, 0.5363], ["O", 0.9236, 0.0508, 0.597], ["O", 0.7669, 0.4252, 0.5628], ["Ga", 0.4441, 0.8398, 0.5198], ["Ga", 0.6295, 0.3316, 0.7496], ["O", 0.7445, 0.6918, 0.637], ["O", 0.3597, 0.1728, 0.5565], ["O", 0.0605, 0.3538, 0.8943], ["Ga", 0.1802, 0.1056, 0.6329], ["O", 0.5098, 0.9735, 0.9193], ["O", 0.3103, 0.3146, 0.8989], ["Ga", 0.4145, 0.5559, 0.6917], ["O", 0.6136, 0.7783, 0.9494], ["O", 0.9061, 0.9228, 0.7135], ["O", 0.4979, 0.7822, 0.6499], ["O", 0.9807, 0.6067, 0.5069], ["Ga", 0.367, 0.3123, 0.7203], ["Ga", 0.9823, 0.1812, 0.8223], ["O", 0.0569, 0.0388, 0.6635], ["O", 0.4909, 0.9843, 0.5084], ["Ga", 0.643, 0.7972, 0.6486], ["O", 0.3734, 0.3447, 0.4856], ["O", 0.9499, 0.2959, 0.5753], ["O", 0.0713, 0.8625, 0.773], ["O", 0.1413, 0.8406, 0.6946], ["O", 0.3517, 0.5698, 0.9432], ["O", 0.0694, 0.674, 0.8194], ["O", 0.1282, 0.2018, 0.8138], ["Ga", 0.1565, 0.7663, 0.8501], ["Ga", 0.8448, 0.7737, 0.6073], ["Ga", 0.1146, 0.6035, 0.5323], ["O", 0.7957, 0.0702, 0.6586], ["Ga", 0.8003, 0.8122, 0.7365], ["O", 0.394, 0.853, 0.5733], ["Ga", 0.8012, 0.0885, 0.8798], ["O", 0.5068, 0.2602, 0.8514], ["Ga", 0.8346, 0.573, 0.7545], ["Ga", 0.0802, 0.6445, 0.9285], ["O", 0.8541, 0.7547, 0.9071], ["Ga", 0.4524, 0.2922, 0.9033], ["O", 0.6896, 0.8528, 0.6993], ["Ga", 0.8722, 0.4167, 0.6651], ["O", 0.025, 0.7642, 0.9543], ["O", 0.5493, 0.494, 0.5067], ["Ga", 0.9905, 0.9155, 0.8161], ["O", 0.121, 0.4478, 0.8237], ["Zr", 0.1474, 0.5123, 0.6817], ["Ga", 0.415, 0.2998, 0.5368], ["O", 0.9266, 0.0494, 0.8014], ["O", 0.9329, 0.2309, 0.7182], ["O", 0.1073, 0.5199, 0.9578], ["O", 0.0936, 0.4313, 0.7364], ["Ga", 0.9681, 0.3576, 0.747], ["O", 0.4378, 0.7591, 0.883], ["O", 0.821, 0.9521, 0.8977], ["O", 0.5368, 0.4206, 0.9111], ["O", 0.1955, 0.6997, 0.8984], ["Ga", 0.5598, 0.8246, 0.903], ["Ga", 0.3788, 0.9688, 0.7548], ["O", 0.0897, 0.6394, 0.6577], ["Ga", 0.0539, 0.1653, 0.6966], ["O", 0.8703, 0.887, 0.9848], ["Ga", 0.9142, 0.9753, 0.6511], ["Ga", 0.6532, 0.2219, 0.8444], ["O", 0.147, 0.1517, 0.8926], ["O", 0.0162, 0.4258, 0.6506], ["O", 0.6259, 0.1179, 0.4692]]}, "structure_after_r2scan": {"lattice_angstrom": [[12.272, 0.0, 0.0], [0.0, 12.272, 0.0], [0.0, 0.0, 33.595]], "sites_fractional": [["Ga", 0.9787, 0.953, 0.4623], ["Ga", 0.2529, 0.2668, 0.4596], ["Ga", 0.976, 0.5112, 0.4587], ["Ga", 0.2544, 0.7198, 0.4633], ["Ga", 0.5129, 0.0246, 0.4514], ["Ga", 0.7364, 0.2262, 0.4569], ["Ga", 0.4738, 0.4561, 0.4608], ["Ga", 0.7665, 0.7667, 0.4533], ["Sb", 0.1241, 0.3916, 0.4155], ["Sb", 0.3633, 0.129, 0.4112], ["Sb", 0.1294, 0.8578, 0.4167], ["Sb", 0.3844, 0.6147, 0.4144], ["Sb", 0.6223, 0.3649, 0.4126], ["Sb", 0.884, 0.1139, 0.4163], ["Sb", 0.6237, 0.8768, 0.4114], ["Sb", 0.8652, 0.6246, 0.4066], ["Ga", 0.0051, 0.253, 0.3697], ["Ga", 0.2436, 0.9929, 0.3675], ["Ga", 0.0014, 0.7494, 0.3658], ["Ga", 0.2516, 0.5026, 0.3666], ["Ga", 0.4973, 0.2458, 0.3654], ["Ga", 0.7535, 0.0028, 0.3667], ["Ga", 0.5002, 0.7459, 0.3668], ["Ga", 0.7418, 0.4925, 0.3649], ["Sb", 0.125, 0.125, 0.3196], ["Sb", 0.375, 0.375, 0.3196], ["Sb", 0.125, 0.625, 0.3196], ["Sb", 0.375, 0.875, 0.3196], ["Sb", 0.625, 0.125, 0.3196], ["Sb", 0.875, 0.375, 0.3196], ["Sb", 0.625, 0.625, 0.3196], ["Sb", 0.875, 0.875, 0.3196], ["Ga", 0.0, 0.0, 0.274], ["Ga", 0.25, 0.25, 0.274], ["Ga", 0.0, 0.5, 0.274], ["Ga", 0.25, 0.75, 0.274], ["Ga", 0.5, 0.0, 0.274], ["Ga", 0.75, 0.25, 0.274], ["Ga", 0.5, 0.5, 0.274], ["Ga", 0.75, 0.75, 0.274], ["Sb", 0.125, 0.375, 0.2283], ["Sb", 0.375, 0.125, 0.2283], ["Sb", 0.125, 0.875, 0.2283], ["Sb", 0.375, 0.625, 0.2283], ["Sb", 0.625, 0.375, 0.2283], ["Sb", 0.875, 0.125, 0.2283], ["Sb", 0.625, 0.875, 0.2283], ["Sb", 0.875, 0.625, 0.2283], ["Ga", 0.0, 0.25, 0.1826], ["Ga", 0.25, 0.0, 0.1826], ["Ga", 0.0, 0.75, 0.1826], ["Ga", 0.25, 0.5, 0.1826], ["Ga", 0.5, 0.25, 0.1826], ["Ga", 0.75, 0.0, 0.1826], ["Ga", 0.5, 0.75, 0.1826], ["Ga", 0.75, 0.5, 0.1826], ["Sb", 0.125, 0.125, 0.137], ["Sb", 0.375, 0.375, 0.137], ["Sb", 0.125, 0.625, 0.137], ["Sb", 0.375, 0.875, 0.137], ["Sb", 0.625, 0.125, 0.137], ["Sb", 0.875, 0.375, 0.137], ["Sb", 0.625, 0.625, 0.137], ["Sb", 0.875, 0.875, 0.137], ["Ga", 0.9997, 0.0017, 0.0929], ["Ga", 0.2464, 0.2564, 0.0906], ["Ga", 0.9988, 0.5044, 0.089], ["Ga", 0.2534, 0.7501, 0.0891], ["Ga", 0.4951, 0.0048, 0.0901], ["Ga", 0.748, 0.2502, 0.0916], ["Ga", 0.5032, 0.4997, 0.087], ["Ga", 0.7443, 0.7514, 0.0908], ["Sb", 0.1355, 0.3911, 0.042], ["Sb", 0.3629, 0.13, 0.0417], ["Sb", 0.1248, 0.8849, 0.0454], ["Sb", 0.381, 0.6334, 0.039], ["Sb", 0.6332, 0.368, 0.0399], ["Sb", 0.8752, 0.1264, 0.0485], ["Sb", 0.6184, 0.8774, 0.0448], ["Sb", 0.8666, 0.628, 0.042], ["Ga", 0.0117, 0.2467, 0.0073], ["Ga", 0.1961, 0.0465, 0.9989], ["Ga", 0.9718, 0.7858, 0.0048], ["Ga", 0.2717, 0.5003, 0.9865], ["Ga", 0.4697, 0.2741, 0.9976], ["Ga", 0.7648, 0.9863, 0.0044], ["Ga", 0.5031, 0.7682, 0.9895], ["Ga", 0.7466, 0.5072, 0.9908], ["Zr", 0.5903, 0.5959, 0.7751], ["O", 0.7252, 0.9047, 0.6152], ["O", 0.3094, 0.3753, 0.818], ["O", 0.8895, 0.5211, 0.8021], ["O", 0.7083, 0.4673, 0.7663], ["Ga", 0.8341, 0.6102, 0.9059], ["Ga", 0.3448, 0.7106, 0.9173], ["O", 0.4444, 0.2503, 0.6807], ["O", 0.1372, 0.2436, 0.6571], ["Ga", 0.8671, 0.3567, 0.5281], ["O", 0.676, 0.1697, 0.8944], ["Zr", 0.3853, 0.0383, 0.5769], ["O", 0.7617, 0.2501, 0.5124], ["O", 0.1352, 0.183, 0.5837], ["Ga", 0.8622, 0.1942, 0.6006], ["Ga", 0.0127, 0.5476, 0.8342], ["O", 0.3714, 0.815, 0.9586], ["O", 0.0936, 0.0876, 0.7373], ["Ga", 0.2142, 0.1438, 0.7654], ["O", 0.921, 0.3072, 0.7939], ["Ga", 0.1035, 0.7853, 0.6391], ["O", 0.9627, 0.8421, 0.6327], ["Ga", 0.7937, 0.1966, 0.6913], ["O", 0.1385, 0.4769, 0.562], ["Ga", 0.6673, 0.0467, 0.6172], ["O", 0.5233, 0.7379, 0.7943], ["O", 0.2544, 0.2839, 0.7501], ["O", 0.3259, 0.072, 0.6332], ["Ga", 0.9978, 0.4288, 0.9343], ["Ga", 0.053, 0.7198, 0.7623], ["O", 0.1708, 0.1952, 0.4954], ["O", 0.2968, 0.8189, 0.5032], ["Zr", 0.2324, 0.4628, 0.7735], ["Ga", 0.497, 0.505, 0.5934], ["O", 0.6173, 0.5555, 0.9706], ["Ga", 0.6397, 0.9987, 0.7066], ["O", 0.2817, 0.0305, 0.7924], ["Ga", 0.7949, 0.3894, 0.8064], ["O", 0.8645, 0.6406, 0.575], ["Ga", 0.4288, 0.1012, 0.6821], ["O", 0.4957, 0.2111, 0.9448], ["Ga", 0.6212, 0.3978, 0.6539], ["O", 0.3749, 0.615, 0.5936], ["O", 0.7636, 0.0149, 0.5273], ["Ga", 0.8964, 0.9812, 0.5466], ["Ga", 0.6638, 0.3203, 0.5607], ["Ga", 0.0556, 0.9443, 0.7203], ["O", 0.8776, 0.828, 0.8191], ["Ga", 0.6339, 0.4757, 0.8695], ["O", 0.3112, 0.4618, 0.7103], ["Zr", 0.0926, 0.3455, 0.6031], ["O", 0.7126, 0.9134, 0.7724], ["O", 0.9827, 0.5889, 0.8867], ["O", 0.5746, 0.0599, 0.6605], ["Ga", 0.6072, 0.6262, 0.5178], ["O", 0.3125, 0.6611, 0.6732], ["O", 0.849, 0.278, 0.6471], ["O", 0.724, 0.0916, 0.829], ["O", 0.0985, 0.1485, 0.9802], ["O", 0.5451, 0.4912, 0.8234], ["Ga", 0.1565, 0.0102, 0.8989], ["O", 0.5816, 0.3703, 0.6028], ["O", 0.0918, 0.9068, 0.8557], ["Ga", 0.7953, 0.833, 0.8631], ["Ga", 0.2294, 0.8355, 0.5559], ["O", 0.7237, 0.6828, 0.7559], ["O", 0.9273, 0.3884, 0.4822], ["O", 0.2975, 0.969, 0.8814], ["O", 0.5153, 0.5808, 0.7273], ["O", 0.3084, 0.075, 0.7175], ["O", 0.5267, 0.7373, 0.499], ["O", 0.8583, 0.5053, 0.9458], ["Ga", 0.3689, 0.9473, 0.9307], ["O", 0.5045, 0.4984, 0.6515], ["Ga", 0.7478, 0.5646, 0.5953], ["O", 0.8797, 0.4631, 0.7177], ["Ga", 0.5946, 0.8698, 0.805], ["Ga", 0.3406, 0.9427, 0.8317], ["O", 0.551, 0.0427, 0.5792], ["O", 0.2214, 0.4417, 0.6313], ["O", 0.2432, 0.0066, 0.9491], ["O", 0.3876, 0.4194, 0.5676], ["O", 0.889, 0.8336, 0.4765], ["O", 0.0147, 0.0171, 0.514], ["O", 0.223, 0.9898, 0.5567], ["O", 0.7441, 0.6806, 0.5001], ["O", 0.7098, 0.0677, 0.9649], ["Ga", 0.7795, 0.0519, 0.7807], ["O", 0.7487, 0.4821, 0.6434], ["O", 0.0207, 0.0074, 0.9254], ["O", 0.7297, 0.3635, 0.8551], ["O", 0.6764, 0.3118, 0.6961], ["O", 0.9188, 0.7038, 0.7391], ["O", 0.3382, 0.584, 0.7847], ["Ga", 0.5975, 0.1, 0.9343], ["Ga", 0.2739, 0.5065, 0.5847], ["O", 0.8897, 0.8355, 0.5559], ["O", 0.4695, 0.95, 0.8043], ["O", 0.6089, 0.5951, 0.574], ["Ga", 0.9235, 0.8878, 0.9313], ["O", 0.9655, 0.2893, 0.9546], ["O", 0.3465, 0.8212, 0.7434], ["Zr", 0.6327, 0.098, 0.5276], ["O", 0.647, 0.8469, 0.8565], ["O", 0.2077, 0.5983, 0.4889], ["O", 0.7189, 0.5935, 0.8732], ["O", 0.4002, 0.4013, 0.9784], ["O", 0.6945, 0.2679, 0.7885], ["O", 0.2838, 0.8039, 0.8211], ["Ga", 0.4917, 0.5029, 0.9519], ["O", 0.5559, 0.256, 0.532], ["O", 0.7162, 0.1783, 0.5859], ["Zr", 0.1849, 0.3117, 0.8602], ["O", 0.7346, 0.103, 0.7315], ["Ga", 0.8811, 0.7121, 0.5233], ["O", 0.5044, 0.0199, 0.7272], ["O", 0.1225, 0.7323, 0.5587], ["O", 0.2365, 0.8187, 0.6161], ["O", 0.4833, 0.3483, 0.7584], ["Ga", 0.3772, 0.7537, 0.6181], ["Ga", 0.372, 0.7265, 0.7872], ["O", 0.9252, 0.1751, 0.8737], ["Ga", 0.4552, 0.3714, 0.8131], ["O", 0.1629, 0.645, 0.7358], ["Ga", 0.2483, 0.7534, 0.71], ["Ga", 0.0234, 0.1684, 0.9253], ["Ga", 0.1392, 0.1008, 0.5335], ["O", 0.9216, 0.0556, 0.5947], ["O", 0.7664, 0.4311, 0.5596], ["Ga", 0.4437, 0.842, 0.5173], ["Ga", 0.6302, 0.3379, 0.7473], ["O", 0.7436, 0.6978, 0.6332], ["O", 0.357, 0.1744, 0.5515], ["O", 0.0606, 0.3776, 0.8883], ["Ga", 0.1798, 0.1133, 0.6304], ["O", 0.5116, 0.9804, 0.918], ["O", 0.3098, 0.316, 0.896], ["Ga", 0.4159, 0.5611, 0.6887], ["O", 0.5998, 0.7725, 0.9482], ["O", 0.907, 0.9257, 0.7093], ["O", 0.4981, 0.7839, 0.6464], ["O", 0.9803, 0.6095, 0.5034], ["Ga", 0.3689, 0.3174, 0.718], ["Ga", 0.9818, 0.186, 0.8216], ["O", 0.0549, 0.0459, 0.661], ["O", 0.491, 0.9861, 0.5063], ["Ga", 0.6431, 0.8029, 0.6459], ["O", 0.3733, 0.3475, 0.4826], ["O", 0.9486, 0.3008, 0.573], ["O", 0.069, 0.8697, 0.7695], ["O", 0.1427, 0.8469, 0.691], ["O", 0.3605, 0.5782, 0.9416], ["O", 0.0741, 0.6811, 0.8163], ["O", 0.1275, 0.2073, 0.8116], ["Ga", 0.1595, 0.7719, 0.8481], ["Ga", 0.8463, 0.7764, 0.6041], ["Ga", 0.1128, 0.6077, 0.5296], ["O", 0.7953, 0.0771, 0.6562], ["Ga", 0.7992, 0.8166, 0.7343], ["O", 0.3944, 0.8564, 0.5706], ["Ga", 0.7996, 0.0942, 0.8787], ["O", 0.5056, 0.264, 0.8484], ["Ga", 0.8356, 0.5787, 0.7524], ["Ga", 0.0822, 0.6502, 0.926], ["O", 0.8454, 0.7596, 0.9072], ["Ga", 0.4524, 0.2965, 0.9013], ["O", 0.6894, 0.8579, 0.6968], ["Ga", 0.8733, 0.4222, 0.6633], ["O", 0.0247, 0.7692, 0.9514], ["O", 0.5518, 0.4944, 0.5043], ["Ga", 0.9907, 0.9207, 0.8139], ["O", 0.1205, 0.4564, 0.8177], ["Zr", 0.1491, 0.5188, 0.6786], ["Ga", 0.4141, 0.3027, 0.5336], ["O", 0.928, 0.0548, 0.7987], ["O", 0.9336, 0.239, 0.7156], ["O", 0.1118, 0.5251, 0.9543], ["O", 0.0968, 0.4345, 0.7324], ["Ga", 0.9709, 0.3643, 0.7454], ["O", 0.4344, 0.7727, 0.881], ["O", 0.8264, 0.9567, 0.8938], ["O", 0.5323, 0.4269, 0.906], ["O", 0.1988, 0.7074, 0.8964], ["Ga", 0.559, 0.8313, 0.902], ["Ga", 0.3795, 0.9751, 0.7518], ["O", 0.0883, 0.644, 0.6539], ["Ga", 0.0541, 0.1724, 0.6942], ["O", 0.8728, 0.891, 0.9836], ["Ga", 0.9124, 0.9798, 0.6489], ["Ga", 0.6527, 0.2272, 0.8417], ["O", 0.1416, 0.1607, 0.8906], ["O", 0.016, 0.432, 0.6476], ["O", 0.6238, 0.1211, 0.4671]]}, "definitions": "The barrier for holes is the channel's valence edge less the insulator's, and that for electrons is the insulator's conduction edge less the channel's. By our own rule, the glass's valence edge passes over one filled level for every 20 anions, which in oxides usually puts it 0.2 to 0.7 eV under the highest, and with nitrogen can put it further. Its conduction edge passes over up to as many empty levels that are spread over fewer than ten atoms.", "run_times": ["r²SCAN and HSE06 on the channel's crystal in our DFT code (8 atoms): 64 s on 16 vCPUs (AMD EPYC).", "melt, quench and vibrations of the glass with PET-MAD, 6 runs (120 atoms): 2,066 to 2,532 s each on 4 vCPUs (AMD EPYC).", "r²SCAN relaxation of the glass in our DFT code, 6 runs (120 atoms): 149 to 357 s each on 16 vCPUs (AMD EPYC, Intel Xeon).", "levels of the glass in our DFT code, once with HSE06 and twice with dielectric-dependent PBE0, 6 runs (120 atoms): 392 to 522 s each on 16 vCPUs (AMD EPYC).", "melt and quench of the insulator on the channel with PET-MAD, 10 runs (281 atoms): 713 to 1,673 s each on 16 vCPUs (AMD EPYC, Intel Xeon).", "r²SCAN relaxation of the stack in our DFT code, 10 runs (281 atoms): 298 to 769 s each on 16 vCPUs (AMD EPYC, Intel Xeon)."]}